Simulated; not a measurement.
{"formula": "Ca2ScTaN4", "space_group": "P2/m", "property": "refractive index and optical absorption", "method": {"name": "r²SCAN by independent particles, moved to HSE06's gap, without excitons, local fields, phonons or spin–orbit coupling", "program": "dft", "known_error": "In our tests on 54 crystals with direct gaps over 1.2 eV, it missed the refractive index measured below the gap by 3% on average, while Abbe numbers were about a quarter too high, and absorption near the edge was often only half the measured."}, "caution": "Some of these results are doubtful; see the notes after them.", "values": {"refractive_index_at_long_wavelengths": 2.87, "electronic_permittivity": 8.22, "refractive_index_at_589_nm": 3.53, "refractive_index_at_589_nm_by_polarisation": {"at 40° from c": 3.37, "at 22° from a": 3.5, "along b": 3.71}, "birefringence_at_long_wavelengths": 0.204, "birefringence_at_589_nm": 0.339, "abbe_number": null, "onset_of_direct_absorption_at_1_per_μm_eV": 1.98, "onset_above_band_gap_eV": 1.15, "onset_of_direct_absorption_at_10_per_μm_eV": 2.26, "direct_absorption_at_589_nm_per_μm": 4.3, "efficiency_of_an_ideal_solar_cell_0.5_μm_thick_by_direct_absorption_percent": 11.7}, "structure": {"cell": {"a": 5.597, "b": 3.223, "c": 5.823, "beta": 108.54}, "sites": [["Ca", "1a", 0, 0, 0], ["Ca", "1e", 0.5, 0.5, 0], ["Sc", "1f", 0, 0.5, 0.5], ["Ta", "1g", 0.5, 0, 0.5], ["N", "2m", 0.2542, 0, 0.7099], ["N", "2n", 0.2752, 0.5, 0.2894]], "relaxed_in": "r²SCAN", "starting_structure": "a calculated one from the Alexandria database"}, "ground_state": {"method": "r²SCAN", "program": "dft", "energy_above_hull_meV_per_atom": 24, "magnetic_order": "none"}, "notes_on_the_results": {"notes": ["Every transition is moved up by 0.56 eV, which makes the least direct gap 0.83 eV, as in HSE06. That is also its band gap.", "The transition across r²SCAN's least direct gap, at Γ, is weak: its Kane energy 2|p|²/m is 0.01 eV, as a mean over polarisations. The first transition at that point whose mean Kane energy is 1 eV or more lies 1.15 eV higher.", "Direct absorption that is under 1 per μm, but can still matter in a thick piece, begins at the least direct gap of 0.83 eV.", "Some polarisation reaches 1 per μm at 1.96 eV, and at 2.15 eV all of them do, a spread of 0.19 eV. The first polarisation lies at 54° from a and the last at 29° from a, 83° apart.", "Up to 8 eV, the mean ε₂, smoothed, has a peak of 8.1 at 4.0 eV.", "Light of 589 nm lies above the direct gap, so the index there is the real part of a complex one, which we haven't tested and which can change fast with the wavelength. The mean index rises by 0.1556 from 656 to 486 nm, for an Abbe number of 16.2, which doesn't count, since the crystal absorbs at or near those wavelengths.", "Sunlight (AM1.5G) offers 52.9 mA/cm² above the band gap of 0.83 eV, of which a film 500 nm thick on a mirror, with no reflection at its front, absorbs 24.3. With only the radiative loss of a perfect absorber with that gap, a film's efficiency would be 11.7%. That is as uncertain as the absorption near the edge.", "The shift exceeds the gap that it corrects, so the strength of the absorption near the edge is uncertain.", "The onsets share the error of HSE06's gap. In our tests on 27 semiconductors to which it gave under 1 eV, HSE06 missed the measured gap by 0.2 eV on average.", "The remaining notes are on the crystal's structure and ground state.", "In r²SCAN, a gap as narrow as this crystal's is often half the real one, or less."]}, "run_times": {"this_property": ["HSE06 single point with band energies, 2 runs (8 atoms, 150 k-points): 18 s (bands at 3 k-points) and 23 s (bands at 5 k-points) on 16 vCPUs (AMD EPYC).", "HSE06 single point (8 atoms, 150 k-points): 39 s on 16 vCPUs (AMD EPYC).", "r²SCAN single point with independent-particle optics, 2 runs (8 atoms, 336 k-points): 17 s (1 k-point for the optics, 30 empty bands) and 7.9 min (43 empty bands) on 4 vCPUs (AMD EPYC).", "Together these used 54 vCPU-minutes."]}}